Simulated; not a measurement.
{"formula": "YbCuPb", "space_group": "P6_3/mmc", "property": "surface energy and work function", "of": {"face": "(1 0 -1 0)", "termination": "CuPb, with 2 Yb at 1.33 Å beneath it as cut"}, "method": {"name": "r²SCAN on a slab", "program": "dft", "known_error": "In our r²SCAN tests, work functions were 0.2 eV too low on average and up to 0.7 (37 faces of 16 crystals), and five elements' mean surface energies within 21% of measurement; compounds' are untested."}, "notes": ["The surface stress is rough: in our test on one face of a metal, it went from 0.8 to 1.9 N/m with the mesh and the thickness.", "The cut breaks 11.8 Cu–Pb (2.67 Å), 11.8 Yb–Cu (3.23 Å) and 11.8 Yb–Pb (3.23 Å) bonds per nm², for the two new faces together.", "The slab is bare and stoichiometric. A learned potential (PET-OMat) chose its cut and starting positions, from which r²SCAN relaxed it, with its middle held. A reconstruction may have been missed, and no other thickness was tried.", "The values leave out spin–orbit coupling.", "The remaining notes are on the crystal's structure and ground state.", "A real form can lie above another if it is made at high pressure or temperature. DFT can also misrank two forms, as r²SCAN puts rutile above anatase, and hcp Co above bcc.", "r²SCAN binds trivalent Yb too weakly, by about 0.6 eV for each Yb atom beyond its usual error, and divalent YbCl₂ by 0.4, in our tests against measurement. It also puts Yb's filled 4f levels too high, which narrows the gap of a compound of divalent Yb or closes it."], "caution": "Some of these results are doubtful; see the notes after them.", "structure": {"cell": {"a": 4.621, "c": 7.306}, "sites": [["Yb", "2a", 0, 0, 0], ["Cu", "2c", "1/3", "2/3", 0.25], ["Pb", "2d", "1/3", "2/3", 0.75]], "relaxed_in": "r²SCAN", "starting_structure": "a calculated one from the Materials Project", "slab": {"atoms": 24, "thickness_A": 16.0, "surface_cell": {"a": 4.62, "b": 7.31, "gamma": 90.0}}}, "values": {"surface_energy_J_per_m2": null, "work_function_eV": 4.58, "tensile_surface_stress_averaged_over_directions_N_per_m": 1.7, "outer_atoms_move_out_from_slab_middle_A": {"Cu": -0.09, "Pb": 0.2}}, "ground_state": {"method": "r²SCAN", "program": "dft", "energy_above_hull_meV_per_atom": 51, "magnetic_order": "none"}, "notes_on_the_results": {"notes": ["Relaxed in a learned potential, the crystal would itself distort in this face's cell. That may have lowered the surface energy by up to 0.14 J/m², so it isn't given as a value. The slab's free planes may have distorted too, so its other values are less sure.", "Another cut of this face, which the learned potential puts about as low or lower, wasn't calculated to the end or failed a check.", "The remaining notes are on the crystal's structure and ground state.", "Another structure of this formula, one built by analogy with a form of LuCuPb, in space group P6_3mc, lies 10 meV per atom below the crystal.", "Spin–orbit coupling takes the ground state's density of states at the Fermi level from 0.80 to 1.82 per eV per atom. So large a change may come from a sharp peak, and is then unreliable."]}, "run_times": {"this_property": ["The learned potential PET-OMat, first guess at the structure, which DFT may not use (6 atoms): 9 s on 4 vCPUs (AMD EPYC).", "The learned potential PET-OMat, screening and relaxations of candidate slabs, 3 runs (at most 112 atoms): from 30 s (1 face) to 3.9 min (13 faces) on 16 vCPUs, summing to 5.7 min.", "r²SCAN relaxation in a fixed cell, 4 runs (cell with vacuum): from 27 s (24 atoms, 40 k-points, 4 steps) to 87 s (30 atoms, 32 k-points, 9 steps) on 16 vCPUs, summing to 3.6 min.", "r²SCAN single point, 5 runs: from 18 s (12 atoms, 756 k-points) to 46 s (24 atoms, 96 k-points, cell with vacuum) on 16 vCPUs, summing to 3.0 min.", "r²SCAN single point, 2 runs (6 atoms): 62 s (1,632 k-points) and 93 s (1,500 k-points) on 4 vCPUs (Intel Xeon).", "Together these used 3.5 vCPU-hours.", "These runs were for 4 cuts of its faces together."]}}